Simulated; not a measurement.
{"formula": "Na2LiInSb2", "space_group": "Ibam", "property": "electric field gradients and quadrupole couplings", "method": {"name": "r²SCAN+rVV10", "program": "dft", "known_error": "In our tests on 74 crystals, 83 quadrupole couplings of various elements lay typically 10% from the measured ones, and within 25% four times in five, though small ones can be far off."}, "notes": ["The gradients are for atoms at rest. Vzz is the tensor's principal value of largest size. A coupling is the size of eQVzz/h, for the isotope's tabulated quadrupole moment Q (Stone, IAEA, INDC(NDS)-0833, 2021).", "Spin–orbit coupling is left out, which can move the gradients at and beside In and Sb. In our tests it moved some heavy elements' by next to nothing, and Bi's in Bi₂Se₃ by over half.", "The remaining notes are on the crystal's structure and ground state.", "With spin–orbit coupling a gap in r²SCAN+rVV10 is usually too narrow, so it needn't be nearer the real one than the gap without."], "caution": "The crystal's structure or ground state is in some doubt; see the notes after the results.", "structure": {"cell": {"a": 6.256, "b": 15.087, "c": 6.82}, "sites": [["Na", "8j", 0.2511, 0.3249, 0], ["Li", "4a", 0, 0, 0.25], ["In", "4b", 0.5, 0, 0.25], ["Sb", "8j", 0.2494, 0.1147, 0]], "relaxed_in": "r²SCAN+rVV10", "starting_structure": "a calculated one from the Alexandria database"}, "values": {"sites": {"Na": {"Vzz_1e21_V_per_m2": 0.59, "asymmetry": 0.73, "isotope": "23Na", "quadrupole_coupling_size_MHz": 1.48, "highest_NQR_line_MHz": 0.806}, "Li": {"Vzz_1e21_V_per_m2": 0.05, "asymmetry": 0.77, "isotope": "7Li", "quadrupole_coupling_size_MHz": 0.048, "highest_NQR_line_MHz": 0.026}, "In": {"Vzz_1e21_V_per_m2": 3.64, "asymmetry": 0.07, "isotope": "115In", "quadrupole_coupling_size_MHz": 68.0, "highest_NQR_line_MHz": 11.3}, "Sb": {"Vzz_1e21_V_per_m2": -23.0, "asymmetry": 0.13, "Vzz_axis": "at 37° to its shortest bond (to Li)", "isotope": "121Sb", "quadrupole_coupling_size_MHz": 301, "highest_NQR_line_MHz": 90.1}}}, "ground_state": {"method": "r²SCAN+rVV10", "program": "dft", "energy_above_hull_meV_per_atom": 0, "magnetic_order": "none"}, "notes_on_the_results": {"notes": ["Among the atoms of Sb, Vzz lies along 2 different directions.", "By Löwdin's projections, Sb's p orbital along the axis of Vzz holds 1.63 electrons, and the two across it 1.28 each on average. These counts move charge from anions to cations, so they compare only between sites with like neighbours, and to about 0.03 electron. In our tests such counts followed large changes of a gradient, but not always those of about 10%.", "The remaining notes are on the crystal's structure and ground state.", "In r²SCAN+rVV10, a gap as narrow as this crystal's is often half the real one, or less."]}, "run_times": {"this_property": ["r²SCAN+rVV10 single point with electric field gradients (12 atoms, 120 k-points): 29 s on 4 vCPUs (Intel Xeon).", "r²SCAN+rVV10 single point (12 atoms, 120 k-points): 53 s on 4 vCPUs (Intel Xeon).", "Together these used 5.5 vCPU-minutes."]}}